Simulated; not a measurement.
{"formula": "Ti2RhIrAs2", "space_group": "Pm", "property": "refractive index and optical absorption", "method": {"name": "r²SCAN by independent particles, moved to HSE06's gap, without excitons, local fields, phonons or spin–orbit coupling", "program": "dft", "known_error": "In our tests on 54 crystals with direct gaps over 1.2 eV, it missed the refractive index measured below the gap by 3% on average, while Abbe numbers were about a quarter too high, and absorption near the edge was often only half the measured."}, "notes": ["If p, d or f levels of Ir form a band edge, spin–orbit coupling mixes them, which can brighten a weak or forbidden transition, though not one that parity forbids.", "The onsets share the error of HSE06's gap. In our tests on 13 compounds of Ru, Rh or Os without moments, to which it gave under 2.3 eV, HSE06's gap was always wider than the measured one, by 0.35 eV on average.", "The remaining notes are on the crystal's structure and ground state.", "The gap in r²SCAN is typically 20 to 30% too narrow, by our tests."], "caution": "Some of these results are doubtful; see the notes after them.", "values": {"refractive_index_at_long_wavelengths": 3.86, "electronic_permittivity": 14.9, "refractive_index_at_589_nm": 4.62, "birefringence_at_long_wavelengths": 0.002, "birefringence_at_589_nm": 0.008, "abbe_number": null, "onset_of_direct_absorption_at_1_per_μm_eV": 2.17, "onset_above_band_gap_eV": 0.44, "onset_of_direct_absorption_at_10_per_μm_eV": 2.67, "direct_absorption_at_589_nm_per_μm": 0.16, "efficiency_of_an_ideal_solar_cell_0.5_μm_thick_by_direct_absorption_percent": 14.7}, "structure": {"cell": {"a": 7.2, "b": 4.158, "c": 13.784, "beta": 100.03}, "sites": [["Ti", "1a", 0, 0, 0], ["Ti", "1a", 0.2481, 0, 0.7498], ["Ti", "1a", 0.4985, 0, 0.5006], ["Ti", "1a", 0.7496, 0, 0.2486], ["Ti", "1b", 0.0017, 0.5, 0.5008], ["Ti", "1b", 0.2491, 0.5, 0.2484], ["Ti", "1b", 0.4999, 0.5, 0.0008], ["Ti", "1b", 0.7517, 0.5, 0.751], ["Rh", "1a", 0.187, 0, 0.5628], ["Rh", "1a", 0.6875, 0, 0.0615], ["Rh", "1a", 0.9373, 0, 0.8132], ["Rh", "1b", 0.1865, 0.5, 0.0616], ["Ir", "1a", 0.4375, 0, 0.3124], ["Ir", "1b", 0.4377, 0.5, 0.813], ["Ir", "1b", 0.688, 0.5, 0.5627], ["Ir", "1b", 0.9373, 0.5, 0.3127], ["As", "1a", 0.1251, 0, 0.3755], ["As", "1a", 0.3745, 0, 0.1239], ["As", "1a", 0.6256, 0, 0.8752], ["As", "1a", 0.8759, 0, 0.6259], ["As", "1b", 0.1239, 0.5, 0.875], ["As", "1b", 0.374, 0.5, 0.625], ["As", "1b", 0.6247, 0.5, 0.375], ["As", "1b", 0.8744, 0.5, 0.1241]], "relaxed_in": "r²SCAN", "starting_structure": "a calculated one from the Open Quantum Materials Database"}, "ground_state": {"method": "r²SCAN", "program": "dft", "energy_above_hull_meV_per_atom": 0, "magnetic_order": "none"}, "notes_on_the_results": {"notes": ["Every transition is moved up by 0.62 eV, which makes the least direct gap 1.73 eV, as in HSE06. That is also its band gap.", "The transition across r²SCAN's least direct gap, at Γ, is forbidden or nearly so: its Kane energy 2|p|²/m is under 0.01 eV. The first transition at that point whose mean Kane energy is 1 eV or more lies 0.42 eV higher.", "Direct absorption that is under 1 per μm, but can still matter in a thick piece, begins at the least direct gap of 1.73 eV.", "The polarisations' onsets lie close together: their spread, from where one reaches 1 per μm to where all do, is 0.03 eV.", "Up to 9 eV, the mean ε₂, smoothed by 0.1 eV, has peaks of 39 at 3.4 eV, 23 at 4.9 eV, 12 at 7.0 eV and 8.6 at 8.3 eV.", "Light of 589 nm lies above the direct gap, so the index there is the real part of a complex one, which we haven't tested and which can change fast with the wavelength. The mean index rises by 0.8152 from 656 to 486 nm, for an Abbe number of 4.4, which doesn't count, since the crystal absorbs at or near those wavelengths.", "Sunlight (AM1.5G) offers 21.8 mA/cm² above the band gap of 1.73 eV, of which a film 500 nm thick on a mirror, with no reflection at its front, absorbs 11.3. With only the radiative loss of a perfect absorber with that gap, a film's efficiency would be 14.7%.", "Spin–orbit coupling, which is left out, narrows the least direct gap by 0.08 eV, and may move the onsets by as much."]}, "run_times": {"this_property": ["HSE06 single point with band energies (24 atoms, 40 k-points, bands at 7 k-points): 76 s on 32 vCPUs (AMD EPYC).", "r²SCAN single point with independent-particle optics (24 atoms, 40 k-points, 338 bands, k·p interpolation between the k-points): 6.2 min on 4 vCPUs (AMD EPYC).", "r²SCAN single point with independent-particle optics (24 atoms, 40 k-points, 1 k-point for the optics, 113 empty bands): 1.9 min on 4 vCPUs (AMD EPYC).", "Together these used 73 vCPU-minutes."]}}